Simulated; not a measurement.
{"property": "XPS core-level shifts at a defect", "host": "bixbyite Sc₂O₃", "formula": "Sc2O3", "space_group": "Ia-3", "defect": "F on a site of O next to a vacancy of O", "symbol": "F_O–v_O(-3)", "charge": -3, "series": ["Core-level shifts of F in bixbyite Sc₂O₃", "Core-level shifts of the host's atoms around a guest on a site of O next to a vacancy of O in bixbyite Sc₂O₃"], "method": "Every value is calculated by DFT, and not measured, in the plane-wave PAW program VASP 6.6.1. The cell has 160 sites, on a lattice from r²SCAN in our DFT code, with one mean-value k-point, a cutoff of 410 eV and the PAW files F, O and Sc_sv. The start is the lowest state of this charge in an earlier search of many sites, shapes and spins, in r²SCAN and HSE06. Its relaxation is in the meta-GGA r²SCAN, as a closed shell. That state's bonds, charges and core levels are used to choose at most three atoms, within 5.5 Å of the defect. On that structure, r²SCAN, the screened hybrid HSE06 and the GGA PBEsol give each one's binding energy as the difference of two total energies (ΔSCF), without and with a whole core hole. Its electron leaves the cell, the valence electrons relax, and the atoms and the other core electrons are held. The hole has no spin, and there is no spin–orbit coupling. Such an energy holds a constant of the PAW file, so only its shift is given, from a reference in the same supercell. Our own code aligns each cell with the perfect one by its far atoms' core levels, and takes out the potential of a charged defect's images, as Kumagai and Oba's point charges (Phys. Rev. B 89, 195205) in the crystal's calculated static permittivity. Bader charges are from critic2, with the smooth valence density summed in the whole density's basins, so they can differ from all-electron ones. The warm-ups start from neutral atoms' density, which in a charged cell draws a harmless warning from VASP's mixer (BRMIX).", "definitions": "A positive shift is to a higher binding energy. It's that between two peaks of one sample, with one Fermi level, in the limit of few defects. A defect that moves the Fermi level also moves all the peaks together, which isn't counted. A charged defect's own potential is counted, with no screening by free carriers or by a nearby defect of the other sign. The initial-state part is from the Kohn–Sham core level in the ground state, and the screening part is the rest, which is negative where the electrons screen the hole better than at the reference. The final state is the one that an SCF with a closed shell reached, and there are no satellites, widths or intensities. Few atoms lie beside a dilute defect, so a shift doesn't show that its peak could be seen. A small v is a vacancy.", "lab_check": "This method missed its lab check, whose mark was a mean miss of 25%. On 36 shifts of a host's atom with one or two known bonds changed, r²SCAN's mean miss was 0.63 eV, or 56% of the measured shifts' mean size (59% in HSE06 and 52% in PBEsol). Of the 34 that were measured at 0.3 eV or more, it gave 33 the right sign and 1 almost no shift, but it gave the smaller shift of Si–H in silicon the wrong sign. All are lines of O, C, Si, Ge or As, so no metal's line was checked, and none was measured at a lone defect in a bulk crystal. They are of the same bond at a surface, at an interface or in a film, where its strain, screening and charge differ. Our shift was too large in 13 of the 14 where our defect was charged (mostly O–H), and too small in 15 of the 22 where it was neutral. On 6 shifts between two forms of a guest, mostly in heavily doped or implanted samples, r²SCAN's mean miss was 2.55 eV (89%), with every sign right. Most of that miss is from two shifts in SiO₂ between forms of opposite charge, which it made about 2.5 times too large.", "known_error": "In our tests in r²SCAN, a cell about twice as large moved 35 shifts at 16 charged defects by a mean 0.02 eV (1.5% of their mean size) and at most 0.08, and 12 shifts at 6 neutral ones by a mean 0.04 eV (6%) and at most 0.15, at a deep defect in silicon. A cutoff of 600 eV with harder PAW files for the light elements moved 20 shifts by a mean 0.01 eV (0.7%). Like atoms' core levels in the perfect cells differ by up to 0.04 eV, and mostly by under 0.01, so a shift of under 0.1 eV means little. Searching 61 defects again, with three times the random moves, found a lower state at 7 of their 183 stable charges (4%).", "notes": ["In r²SCAN 0.55 electrons lie in Bader basins with no nucleus, in the vacancy or in bonds, and no atom's charge counts them."], "lines": [{"line": "F 1s", "atom": "F1", "which": "the defect's own F", "neighbours_in_r²SCAN": "4 Sc at 2.15 to 2.53 Å and 5 O at 2.69 to 2.78 Å", "Bader_charge_in_r²SCAN_e": -0.85, "against": "the line of F_O(+1) in the same crystal", "shift_eV": {"r²SCAN": -1.5, "HSE06": -1.58, "PBEsol": -1.44}, "agreement_between_methods": "The three methods agree on the sign. They span 0.14 eV, or 9% of their mean size.", "parts_in_r²SCAN_eV": {"initial_state": -1.31, "screening": -0.19}, "alignment_and_images_included_in_r²SCAN_eV": -0.75, "reference_sites_in_r²SCAN": [{"neighbours": "4 Sc at 2.18 to 2.31 Å and 5 O at 2.69 to 2.75 Å", "Bader_charge_e": -0.84}]}, {"line": "Sc 2p", "atom": "Sc2", "which": "the Sc whose bonds the defect changes most, or one of several such, which is on or near a site of its own, 2.0 Å from the nearest part of the defect", "neighbours_in_r²SCAN": "4 O at 2.06 to 2.19 Å and 1 F at 2.53 Å", "Bader_charge_in_r²SCAN_e": 1.36, "against": "the line of Sc on the same kind of site in the perfect crystal", "note": "With the hole the lowest empty level lies only 0.13 eV in r²SCAN and 0.10 eV in PBEsol above the highest filled one, at this k-point. So some charge may have fallen towards that hole, or another final state may lie close by, and this shift is less sure.", "shift_eV": {"r²SCAN": -3.19, "HSE06": -3.63, "PBEsol": -2.87}, "shift_from_the_mean_line_of_all_its_sites_eV": {"r²SCAN": -3.21, "HSE06": -3.66, "PBEsol": -2.9}, "agreement_between_methods": "The three methods agree on the sign. They span 0.76 eV, or 24% of their mean size.", "parts_in_r²SCAN_eV": {"initial_state": -1.48, "screening": -1.71}, "alignment_and_images_included_in_r²SCAN_eV": -0.55, "reference_sites_in_r²SCAN": [{"share": 0.25, "neighbours": "6 O at 2.12 Å", "Bader_charge_e": 2.08, "shift_from_the_mean_eV": 0.07}, {"is_this_atom's": true, "share": 0.75, "neighbours": "6 O at 2.08 to 2.16 Å", "Bader_charge_e": 2.07, "shift_from_the_mean_eV": -0.02}]}, {"line": "O 1s", "atom": "O21", "which": "of the O at and around the defect, the one with the largest initial-state shift, which is on or near a site of its own, 5.5 Å from the nearest part of the defect", "neighbours_in_r²SCAN": "4 Sc at 2.04 to 2.41 Å", "Bader_charge_in_r²SCAN_e": -1.39, "against": "the line of O in the perfect crystal", "shift_eV": {"r²SCAN": -0.93, "HSE06": -1.01, "PBEsol": -0.89}, "agreement_between_methods": "The three methods agree on the sign. They span 0.12 eV, or 13% of their mean size.", "parts_in_r²SCAN_eV": {"initial_state": -0.79, "screening": -0.14}, "alignment_and_images_included_in_r²SCAN_eV": -0.47, "reference_sites_in_r²SCAN": [{"neighbours": "4 Sc at 2.08 to 2.16 Å", "Bader_charge_e": -1.38}]}], "structure_in_r²SCAN": {"shape": "One F lies on a 4-fold site of O, with 4 Sc at 2.15 to 2.53 Å and 5 O at 2.69 to 2.78 Å. A 4-fold site of O is empty, 3.53 Å from the F.", "largest_force_eV_per_Å": 0.03, "triplet_above_the_closed_shell_at_this_structure_and_k_point_eV": 0.42, "nearest_and_most_shifted_atoms": {"columns": "atom, x, y and z (Å from the defect's middle), Bader charge (e), and initial-state shift (eV; F 1s, O 1s and Sc 2p) from its own site in the perfect crystal, or for one of the defect's own atoms from its reference", "rows": ["F1 -1.344 1.133 -0.179 -0.85 -1.31", "Sc2 0.483 0.225 1.320 +1.36 -1.48", "Sc3 2.645 -2.321 1.242 +1.69 -1.31", "Sc4 -2.233 -0.021 -1.758 +2.06 -0.27", "Sc5 2.733 0.020 -1.006 +1.85 -0.94", "Sc6 0.593 -2.452 -1.357 +1.72 -1.01", "Sc7 -0.016 2.507 -1.364 +2.06 -0.33", "Sc8 -2.054 2.687 1.314 +1.84 -1.12", "O9 1.400 1.453 -0.239 -1.42 -0.43", "O10 3.977 -1.474 -0.257 -1.40 -0.52", "O11 -0.793 1.191 -2.813 -1.40 -0.30", "O12 1.768 -3.768 -0.164 -1.41 -0.51", "O13 -0.754 3.754 0.068 -1.39 -0.48", "O14 1.787 -1.041 -2.512 -1.40 -0.40", "O15 -0.854 1.447 2.499 -1.39 -0.62", "O16 -3.123 -1.002 -0.196 -1.39 -0.34", "Sc17 0.020 -2.282 3.448 +1.91 -1.12", "Sc18 2.585 -0.056 3.851 +1.92 -1.13", "Sc19 0.546 2.673 3.427 +1.86 -1.27", "Sc20 0.148 5.223 1.267 +1.87 -1.16", "O21 1.340 1.164 5.132 -1.39 -0.79"]}, "references": {"F_O(+1)": "One F lies on a 4-fold site of O, with 4 Sc at 2.18 to 2.31 Å and 5 O at 2.69 to 2.75 Å."}, "primitive_cell_Å": ["4.9169 4.9169 4.9169", "4.9169 -4.9169 -4.9169", "-4.9169 4.9169 -4.9169"], "supercell_matrix": [[1, 2, 1], [-2, -1, -1], [-1, 0, 1]], "nearest_image_Å": 13.9}, "run_times": ["r²SCAN relaxation in VASP, with core levels and a triplet's single point, 2 runs (159 to 160 atoms): 1,402 to 1,519 s each on 16 vCPUs (AMD EPYC, Intel Xeon).", "r²SCAN relaxation of the perfect cell in VASP, with core levels (160 atoms): 527 s on 16 vCPUs (AMD EPYC).", "r²SCAN single point in VASP, and its Bader charges in critic2, 3 runs (159 to 160 atoms): 238 to 353 s each on 16 vCPUs (AMD EPYC, Intel Xeon).", "r²SCAN single points without a core hole and with each, in VASP, from a semilocal warm-up, 4 runs (159 to 160 atoms): 602 to 3,869 s each on 16 vCPUs (AMD EPYC).", "HSE06 single point without a core hole, in VASP, from a semilocal warm-up, 3 runs (159 to 160 atoms): 1,832 to 2,402 s each on 16 vCPUs (AMD EPYC, Intel Xeon).", "HSE06 single point with a core hole, in VASP, from a semilocal warm-up, 7 runs (159 to 160 atoms): 1,684 to 3,527 s each on 16 vCPUs (AMD EPYC, Intel Xeon).", "PBEsol single points without a core hole and with each, in VASP, from a semilocal warm-up, 4 runs (159 to 160 atoms): 275 to 1,525 s each on 16 vCPUs (AMD EPYC, Intel Xeon).", "PBEsol single point without a core hole, in VASP, from a semilocal warm-up (160 atoms): 157 s on 16 vCPUs (AMD EPYC)."]}